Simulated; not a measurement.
{"formula": "BaSr2CaPt", "space_group": "P4/mmm", "property": "orbital make-up of the electronic states", "method": {"name": "r²SCAN, with Löwdin's projections of the states", "program": "our DFT code", "known_error": "In our tests on 61 crystals, our DFT code and VASP agreed within 0.05 eV on a centre and 1 point on a share nine times in ten, but another choice of orbitals often changes a share by 10 to 60% of itself, and typically moves a centre by 0.1 eV, or by 0.3 for an early metal's d and 0.7 for a metal's p."}, "notes": ["Our DFT code projects the states on free atoms' orbitals, made orthogonal by Löwdin's method, and our own script averages over energy, so counts and shares are approximate.", "A shell's centre is the mean energy of the middle 80% of its filled states, over all its element's atoms, and its marks are the means around their 10% and 90% points. Its count includes its share of the bonds, so a formally empty shell has one too.", "Energies are from the Fermi level, and states are counted down to −12 eV, or −17 for Ba 5p. A shell may have gaps between its marks, so its centre is a mean and needn't be a level. Weight in a distant band can pull a mark far out, and the centre too.", "Densities of states are of both spins, and are converged to about 5%, except beside narrow peaks and in dips. Those at the Fermi level are averaged over about 0.1 eV, so beside a steep edge they take in its tail.", "The rest of the states lies in shells that aren't named, such as most elements' outer s, or in no orbital, as between the atoms. Most metals' empty p shells aren't projected on, so their neighbours' counts and shares take in part of that weight.", "The empty d shells of Ba, Sr and Ca are projected on for the shares, and not for the counts.", "The d shells of Ba, Sr and Ca are wide enough to take in part of the neighbours' states, so their weight at the Fermi level can be too high.", "These states are calculated without spin–orbit coupling, which would split Ba 5p and Pt 5d."], "caution": "The crystal's structure or ground state is in some doubt; see the notes after the results.", "values": {"filled_shells": {"Ba 5p": {"electrons_per_atom": 6.0, "centre_eV": -14.85, "lower_mark_eV": -14.9, "upper_mark_eV": -14.8}, "Pt 5d": {"electrons_per_atom": 9.6, "centre_eV": -2.86, "lower_mark_eV": -3.0, "upper_mark_eV": -2.6}}, "states_at_the_fermi_level_per_eV_per_atom": 0.67, "mean_states_per_eV_per_atom_in_ranges_from_the_fermi_level": {"−1.5 to 0 eV": 0.65, "−0.3 to 0 eV": 0.72, "0 to 0.3 eV": 0.7, "0 to 1.5 eV": 1.13}, "shares_at_the_fermi_level_percent": {"Ba 5d": 34, "Sr 4d": 31, "Ca 3d": 10, "Pt 5d": 2, "the rest": 23}, "states_at_the_fermi_level_per_eV_per_atom_of_its_element": {"Ba 5d": 1.12, "Sr 4d": 0.51, "Ca 3d": 0.32, "Pt 5d": 0.081}}, "structure": {"cell": {"a": 6.074, "c": 5.804}, "sites": [["Ba", "1a", 0, 0, 0], ["Sr", "2e", 0, 0.5, 0.5], ["Ca", "1c", 0.5, 0.5, 0], ["Pt", "1d", 0.5, 0.5, 0.5]], "relaxed_in": "r²SCAN", "starting_structure": "a calculated one from the Alexandria database"}, "ground_state": {"method": "r²SCAN", "program": "our DFT code", "energy_above_hull_meV_per_atom": 55, "magnetic_order": "ferromagnetic", "kind_of_order_is_decided_in_this_method": false}, "notes_on_the_results": {"notes": ["Within 1.5 eV of the Fermi level the density of states, per eV and atom and averaged over about 0.1 eV, is highest (1.67) at +1.25 eV. Within 1.5 eV of the Fermi level it is lowest (0.26) at −1.15 eV.", "The remaining notes are on the crystal's structure and ground state.", "The magnetic order is undecided, since the lowest states are too close to rank with confidence. DFT often gives a metal weak moments that the real one lacks, so this one's may not be real."]}, "run_times": {"this_property": ["Our DFT code, r²SCAN single point with density of states, 6 runs (5 atoms, 1,452-point k-mesh for the density of states, spin-polarised): from 42 s to 4.0 min (both of those: 9×9×9 k-mesh) on 16 vCPUs, summing to 12 min.", "Of these, the runs added for the analysis of the shells (methods run: r²SCAN) used 89 vCPU-minutes.", "Of these, the runs added for the analysis of the Fermi level (methods run: r²SCAN) used 99 vCPU-minutes.", "A calculation may also rest on runs that weren't added for it."]}}